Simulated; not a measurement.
{"formula": "InF", "space_group": "P4/nmm", "property": "Bader charges", "method": {"name": "r²SCAN+rVV10, with Bader's analysis of the density", "program": "our DFT code", "known_error": "In our tests on over 100 crystals, our DFT code's and VASP's mean charges of an element differed by 0.01 e in the median, and by about 0.3 e at most, in perchlorates, where our DFT code's match a calculation with all the electrons."}, "notes": ["A Bader charge is not an oxidation state: in a salt it's usually smaller, and in an alloy it also counts how the atoms share the space.", "Our own script averages the atoms' charges, and gives any maximum of the density on a bond between two like atoms of a non-metal or metalloid to those atoms.", "Electrons between the atoms, as in an electride, count as an atom's unless the density has a maximum there."], "values": {"mean_charges_e": {"In": 0.83, "F": -0.83}, "mean_basin_volumes_Å3": {"In": 23.6, "F": 13.3}}, "structure": {"origin_choice": 2, "cell": {"a": 3.889, "c": 4.873}, "sites": [["In", "2c", 0.25, 0.25, 0.2938], ["F", "2a", 0.75, 0.25, 0]], "relaxed_in": "r²SCAN+rVV10", "starting_structure": "a calculated one from the Alexandria database"}, "ground_state": {"method": "r²SCAN+rVV10", "program": "our DFT code", "energy_above_hull_meV_per_atom": 23, "magnetic_order": "none"}, "run_times": {"this_property": ["Our DFT code, r²SCAN+rVV10 single point with Bader charges (4 atoms, 2,880 k-points): 13 s on 4 vCPUs (AMD EPYC)."]}}